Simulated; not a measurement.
{"reaction": "ZnCl2(PH3) → ZnCl2 + PH3", "what": "Loss of PH3 from dichloro(phosphine)zinc as a neutral molecule, in the gas", "ligands": {"PH3": "phosphine"}, "about": "Each species is calculated as one uncharged molecule in vacuum, in its lowest form found, whatever its form in a real solid, liquid or vapour. Molecules are chosen to fill series, and some have never been made.", "series": ["Loss of PH3 from MCl2(PH3) as a neutral molecule, in the gas", "Loss of L from ZnCl2L as a neutral molecule, in the gas", "Loss of PH3 from Zn(PH3)Z2 as a neutral molecule, in the gas"], "method": {"program": "The DFT code, in Gaussian basis sets, with all electrons and scalar relativity (X2C).", "structures": "Shapes, conformers and spins were searched with the learned potential OrbMol-v2. The lowest few of each spin were then relaxed in PBE0-D3(BJ), which also gave the harmonic vibrations. That used x2c-TZVPPall on C and H, and the energies' basis on other atoms.", "energies": "Single points on those structures, each with a search for lower electronic states, in x2c-TZVPPall (quadruple zeta from K on) with added diffuse functions, and with no counterpoise correction. Open shells are unrestricted, and so is a singlet where that lowers it. Each species has the spin that is lowest in ωB97M-V, which is the main method. ωB97M(2) is a double hybrid.", "CCSD(T)": "On restricted Hartree–Fock orbitals, in x2c-TZVPPall, plus MP2's change on going to x2c-QZVPPall with added diffuse functions. Hf to Hg instead have cc-pwCVTZ-PP and cc-pwCVQZ-PP, with core potentials. The valence is correlated, with any shells just under it, and the rest is frozen. It isn't extrapolated to a complete basis.", "thermal_terms": "An ideal gas at 1 bar, of rigid rotors with PBE0-D3(BJ)'s unscaled harmonic vibrations. The entropy of modes under about 100 cm⁻¹ is damped by Grimme's formula. Only one conformer counts, so entropies and free energies of floppy molecules are rough. All the methods share these terms, and the spin–orbit shift.", "charges_and_bond_orders": "Intrinsic charges and spin populations come from the DFT code's own form of intrinsic atomic orbitals, and bond orders are Wiberg–Mayer indices in similar orbitals.", "spin_orbit_coupling": "Only degenerate radicals' first-order lowering is counted, from their PBE0 orbitals, or for a free atom from the DFT code's built-in PBE atom."}, "check_against_measurements": "This reaction counts as unchecked, as the check had too few cases like it. On 25 measured binding enthalpies of neutral ligands (mostly CO on transition metals, and amines and ethers on group 13), ωB97M-V is off by a mean of 13 kJ/mol (12%), and misses the marks that were set beforehand.", "check_of_the_search": "Of 139 random reactions that were searched again, with 2.5 times the effort and other random starts, 0 of 263 species and 2 of 32 saddles came out over 4 kJ/mol lower. The largest fall in a barrier was 41 kJ/mol (13%). The reaction enthalpies moved by a mean of 0.1 kJ/mol (0.04%). That leaves out 1 whose repeat hadn't ended.", "products_less_reactants": {"enthalpy_at_298_K_kJ_per_mol": {"ωB97M-V": 35.9, "PBE0-D3(BJ)": 43.5, "r²SCAN-D4": 43.9, "ωB97M(2)": 37.9, "CCSD(T)": 38.2}, "agreement": "The 5 values agree on its sign. They span 8 kJ/mol, or 22% of ωB97M-V's.", "its_parts_kJ_per_mol": {"ωB97M-V electronic energy": 41.2, "spin–orbit shift": 0.0, "PBE0-D3(BJ) zero-point energy": -5.6, "heating to 298 K": 0.3}, "PBE0-D3(BJ)_entropy_at_298_K_J_per_mol_K": 108, "ωB97M-V_Gibbs_energy_at_1_bar_kJ_per_mol": {"298 K": 4, "500 K": -20, "700 K": -43}, "D3(BJ)_dispersion's_part_of_PBE0's_value_kJ_per_mol": 8.9}, "the_broken_bond_in_PBE0-D3(BJ)": {"ligand": "PH3", "distances_Å": {"Zn–P": 2.514}, "bond_order": 0.22, "relaxed_force_constant_N_per_m": 40, "ligand's_intrinsic_charge_e": 0.1, "ligand's_Bader_charge_e": 0.17, "electronic_energy_to_part_the_unrelaxed_fragments_kJ_per_mol": 79, "their_relaxation_afterwards_kJ_per_mol": {"the rest": -25, "the ligand": -6}}, "ceilings_on_the_rate": {"method": "A rough ceiling, as no path was searched: the equilibrium constant, times the rate at which the two products would rejoin if every collision of hard spheres 5 Å across did so, and at most kT/h. A barrier to rejoining, a change of spin or the need to line up makes the real rate lower, perhaps by powers of ten. It's the forward rate alone, in the high-pressure limit, so a small molecule at a reactor's pressure can be far slower, and a surface far faster. The rates aren't checked against measurements, and an error of 10 kJ/mol changes one 8-fold at 300 °C. The methods share their entropies, whose error can be tenfold too, and isn't in the spread.", "200 °C": {"log10_of_the_rate_per_s": {"ωB97M-V": 11.7, "PBE0-D3(BJ)": 10.9, "r²SCAN-D4": 10.8, "ωB97M(2)": 11.5, "CCSD(T)": 11.4}, "spread_across_methods_in_powers_of_ten": 0.9, "in_ωB97M-V": {"set_by": "the products' parting", "ΔH_kJ_per_mol": 34, "log10_of_the_prefactor_of_exp(−ΔH/RT)_per_s": 15.5}}, "300 °C": {"log10_of_the_rate_per_s": {"ωB97M-V": 12.4, "PBE0-D3(BJ)": 11.7, "r²SCAN-D4": 11.7, "ωB97M(2)": 12.2, "CCSD(T)": 12.2}, "spread_across_methods_in_powers_of_ten": 0.7, "in_ωB97M-V": {"set_by": "the products' parting", "ΔH_kJ_per_mol": 33, "log10_of_the_prefactor_of_exp(−ΔH/RT)_per_s": 15.4}}, "400 °C": {"log10_of_the_rate_per_s": {"ωB97M-V": 12.9, "PBE0-D3(BJ)": 12.3, "r²SCAN-D4": 12.3, "ωB97M(2)": 12.7, "CCSD(T)": 12.7}, "spread_across_methods_in_powers_of_ten": 0.6, "in_ωB97M-V": {"set_by": "the products' parting", "ΔH_kJ_per_mol": 32, "log10_of_the_prefactor_of_exp(−ΔH/RT)_per_s": 15.3}}}, "species": [{"species": "ZnCl2(PH3)", "name": "dichloro(phosphine)zinc", "formula": "H3Cl2PZn", "spin": "singlet", "starts_relaxed": {"by the learned potential": 40, "by DFT, until clearly higher": 4}, "in_PBE0-D3(BJ)": {"bonds_to_the_centre": [{"ligand": "Cl", "count": 2, "distances_Å": {"Zn–Cl": 2.124}, "bond_order": 0.42, "relaxed_force_constant_N_per_m": 202, "ligand's_intrinsic_charge_e": -0.72}, {"ligand": "PH3", "count": 1, "distances_Å": {"Zn–P": 2.514}, "bond_order": 0.22, "relaxed_force_constant_N_per_m": 40, "ligand's_intrinsic_charge_e": 0.1}], "angles_degrees": {"Cl–Zn–Cl": [149], "Cl–Zn–P": [103, 108]}, "centre's_charge_e": {"intrinsic": 1.34, "Bader": 1.06}, "dipole_moment_D": 5.62, "highest_filled_level_eV": -8.18, "orbital_gap_eV": 6.91, "zero_point_energy_kJ_per_mol": 75.0, "entropy_at_298_K_J_per_mol_K": 376, "strongest_harmonic_infrared_bands_[cm⁻¹,km/mol]": [[339, 17], [452, 78], [975, 64], [2466, 13], [2488, 13]], "atoms_Å": "Zn 0.000 0.000 0.000; Cl -0.674 -1.956 0.480; Cl -0.363 2.086 -0.048; P 2.309 -0.416 -0.904; H 3.259 -0.902 0.016; H 2.446 -1.416 -1.885; H 3.084 0.597 -1.502"}}, {"species": "ZnCl2", "name": "zinc dichloride", "formula": "Cl2Zn", "spin": "singlet", "starts_relaxed": {"by the learned potential": 8, "by DFT, until clearly higher": 3}, "in_PBE0-D3(BJ)": {"bonds_to_the_centre": [{"ligand": "Cl", "count": 2, "distances_Å": {"Zn–Cl": 2.066}, "bond_order": 0.51, "relaxed_force_constant_N_per_m": 273, "ligand's_intrinsic_charge_e": -0.67}], "angles_degrees": {"Cl–Zn–Cl": [180]}, "centre's_charge_e": {"intrinsic": 1.34, "Bader": 1.11}, "dipole_moment_D": 0.0, "highest_filled_level_eV": -9.17, "orbital_gap_eV": 7.49, "zero_point_energy_kJ_per_mol": 6.6, "entropy_at_298_K_J_per_mol_K": 274, "strongest_harmonic_infrared_bands_[cm⁻¹,km/mol]": [[109, 24], [519, 76]], "atoms_Å": "Zn 0.000 0.000 0.000; Cl 1.932 -0.176 0.710; Cl -1.933 0.175 -0.709"}}, {"species": "PH3", "name": "phosphine", "formula": "H3P", "smiles": "P", "spin": "singlet"}], "run_times": ["search over shapes, conformers and spins, with the learned potential OrbMol-v2, 3 runs (3 to 7 atoms): 8 to 26 s each on 4 vCPUs (AMD EPYC, Intel Xeon).", "PBE0-D3(BJ) relaxations and vibrations, in the DFT code, 3 runs (3 to 7 atoms): 8 to 240 s each on 4 vCPUs (AMD EPYC).", "single points in four functionals, with PBE0's charges and bond orders, in the DFT code, 3 runs (3 to 7 atoms): 8 to 46 s each on 4 vCPUs (AMD EPYC).", "CCSD(T) in a triple-zeta basis, and MP2 in a quadruple-zeta one, in the DFT code (7 atoms): 55 s on 8 vCPUs (AMD EPYC).", "CCSD(T) in a triple-zeta basis, and MP2 in a quadruple-zeta one, in the DFT code, 2 runs (3 to 4 atoms): 4 to 9 s each on 4 vCPUs (AMD EPYC).", "PBE0-D3(BJ) single points of the two unrelaxed fragments, in the DFT code (3 atoms): 7 s on 4 vCPUs (AMD EPYC)."]}